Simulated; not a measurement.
{"formula": "Hf2MnCo3", "space_group": "R-3m", "property": "magnetic moments under pressure", "method": {"name": "r²SCAN, from cells of slightly less and more volume with the shape and atoms relaxed, at 0 K", "program": "dft", "known_error": "In our tests of r²SCAN on three strongly magnetic metals, the net moment's fall with pressure was within 12% of the measured one in two of them, but three times too small in YFe₂, and in 29 crystals whose d ln m/d ln V was 1 or more, another meta-GGA found no magnetic order in half, and typically differed by a factor of two in the rest."}, "notes": ["The values leave out spin–orbit coupling.", "The remaining notes are on the crystal's structure and ground state.", "r²SCAN puts the magnetic metals Cr, Fe and Co too low in energy beside many of their compounds, so one that has been made can seem unstable, most of all where that element is among its competing phases.", "r²SCAN can give a metal moments that are too large, or that the real one lacks, and can choose the wrong order."], "structure": {"cell": {"a": 4.948, "c": 11.928}, "sites": [["Hf", "6c", 0, 0, 0.3743], ["Mn", "3a", 0, 0, 0], ["Co", "9d", 0.5, 0, 0.5]], "relaxed_in": "r²SCAN", "starting_structure": "a calculated one from the Alexandria database"}, "values": {"log_moment_slope_with_log_volume": 1.62, "hydrostatic_bulk_modulus_GPa": 161}, "ground_state": {"method": "r²SCAN", "program": "dft", "energy_above_hull_meV_per_atom": 72, "magnetic_order": "ferromagnetic"}, "notes_on_the_results": {"notes": ["With 2% less and more volume (steps of 0.02 in ln V), and the shape and atoms relaxed, in the same magnetic order, the pressure changes by +3.37 and −3.09 GPa, which is a bulk modulus of 161 GPa. Each 1% of volume changes a by 0.32% and c by 0.37%.", "The integral of the spin density's size, which is 1.47 μB per atom, changes by −3.31% when squeezed and by +3.19% when stretched, so d ln m/d ln V is 1.62. The net moment changes by −0.106 and +0.098 μB per formula unit."]}, "run_times": {"this_property": ["r²SCAN relaxation in a fixed cell, 5 runs (6 atoms, 10×10×10 k-mesh, spin-polarised): from 12 s (2 steps) to 19 s (3 steps) on 16 vCPUs (AMD EPYC), summing to 76 s."]}}